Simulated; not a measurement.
{"property": "adsorption energy", "adsorbate": "CH4", "adsorbate_name": "methane", "adsorbate_formula": "CH4", "surface": "dried amorphous SiO₂, with strained, exposed Si and 1.4 free OH per nm²", "series": ["Adsorption of the hydrides of C, N, O and F on dried amorphous SiO₂, with strained, exposed Si and 1.4 free OH per nm², changing the element", "Adsorption of the fluoromethanes on dried amorphous SiO₂, with strained, exposed Si and 1.4 free OH per nm², changing the number of F", "Adsorption of compounds of C on dried amorphous SiO₂, with strained, exposed Si and 1.4 free OH per nm², changing the ligands", "Adsorption of the compounds MH4 on dried amorphous SiO₂, with strained, exposed Si and 1.4 free OH per nm², changing the central atom M", "Adsorption of CH4 on amorphous SiO₂, changing how the surface is ended"], "definition": "The energy of the slab with one adsorbate, less those of the relaxed clean slab and the free adsorbate, so that a negative one means binding. It has no zero-point, thermal or spin–orbit term.", "method": "Plane-wave PAW DFT, with a dipole correction and Gaussian smearing of 0.01 eV, extrapolated to none. r²SCAN+rVV10 relaxed the slabs at a cutoff of 570 eV with the Γ point. rev-vdW-DF2, RPBE-D3, HSE06-D3 and ωB97M-V are self-consistent single points on those structures, at 510 eV (570 for ωB97M-V). D3 is the dftd3 library's, with zero damping for RPBE and Becke–Johnson damping for HSE06. The free adsorbate is in a box, at Γ. The DFT code's cutoffs are the middle of a smooth edge, and its single points have its search for lower electronic states. The slab's runs have no spin, and that with the adsorbate was tested for a magnetic state.", "slab": "The slab was cut from a glass that the learned potential PET-MAD-S 1.6 quenched from the melt, and that r²SCAN+rVV10 relaxed to zero stress. Its lower part is held, and the cut bonds there are capped with H or OH. That potential chose which silanols to condense, and annealed the top, and r²SCAN+rVV10 then chose among several forms. Its cell has 58 O, 29 Si and 8 H, and one adsorbate on one side, which is 0.69 per nm².", "search": "The learned potential PET-MAD with D3 proposed poses from 80 starts and 48 further moves. DFT took a few steps in 10 trials, and went on to relax 4. The search was for the whole molecule, and didn't look for its reactions, whose products may lie much lower. Starts were put in contact, so a barrier may lie between the gas and a structure here.", "known_errors": "Against 14 measured energies of small molecules on hydroxylated silica, r²SCAN+rVV10 failed our check. It missed them by 0.51 eV on average (95% of their mean), mostly binding too strongly, and changes between like cases by 0.30 eV (326%). The other methods' errors in the energies were 83% in rev-vdW-DF2, 78% in RPBE-D3, 101% in HSE06-D3 and 93% in ωB97M-V. All but one of those cases set a powder against the best site of a small patch of glass, which has deep hollows and strained Si. They leave out additions across a Si–O bond, by a rule made after the first results. On quartz, the one crystal, r²SCAN+rVV10's error was 5%. In 76 adsorptions of molecules on silicon and, less often, its oxide and nitride, mostly weak ones, the mean differences from our values corrected to CCSD(T) were 8% (0.05 eV) for r²SCAN+rVV10, 10% for rev-vdW-DF2, 12% for ωB97M-V, 15% for RPBE-D3 and 17% for HSE06-D3. In 70 random cases, two searches that were at least as thorough as this one differed by over 0.05 eV in five (by up to 1.2 eV, or about 50%), and in a sixth only one of them found a minimum with the molecule whole. So a lower structure is missed in a few per cent or more. In 25 cases, 1.3 to 2 times the area moved the energy by 0.02 eV on average (1%), and 0.19 at most. In 27 cases on nine crystalline faces, a slab half as thick again moved it by 0.01 eV on average (1%) and 0.08 at most, but on rutile TiO₂(110) the thickness moved it by up to 0.3 eV (12%). ", "notes": ["This is one patch of 1.5 nm² of one glass, whose sites differ from each other and from other patches'. It has strained small rings, and hollows about 5 Å deep. Its two silanols are a vicinal pair, with no hydrogen bond. One top Si is strongly flattened, and may be unusually reactive.", "The energies here count from a higher, metastable form."], "adsorption_energy_eV": {"r²SCAN+rVV10": -0.26, "rev-vdW-DF2": -0.23, "RPBE-D3": -0.26, "HSE06-D3": -0.28, "ωB97M-V": -0.27}, "agreement": "The 5 functionals agree on the sign. They span 0.05 eV, or 19% of r²SCAN+rVV10's value.", "in_r²SCAN+rVV10": {"geometry": {"about": "A bond here is a distance within 0.4 Å of the sum of two covalent radii, or 0.3 Å with H.", "binding": "No atom of it is within bonding distance of the surface, and it has no ordinary hydrogen bond.", "pair_that_comes_nearest_to_a_bond_ang": {"adsorbate C to surface H": 2.5}, "height_of_its_lowest_C_over_the_outermost_O_ang": -1.01, "its_most_changed_bonds_free_and_adsorbed_ang": {"C–H": [[1.087, 1.09], [1.087, 1.09], [1.088, 1.091], [1.088, 1.087]]}, "largest_move_in_the_slab_but_for_H_ang": {"O": 0.21}, "shortest_distance_to_its_periodic_images_ang": 10.49}, "parts_of_the_energy_eV": {"straining_the_slab": 0.0, "straining_the_adsorbate": 0.0, "joining_the_two_in_those_shapes": -0.26}, "rVV10's_term_within_the_whole_eV": -0.15, "bader_charges_e": {"net_on_the_adsorbate's_atoms": 0.01}, "dipole_of_the_free_adsorbate_debye": 0.0, "shift_of_the_vacuum_level_on_adsorption_eV": -0.04, "vibrations": {"about": "Harmonic and unscaled. The slab is fixed. Modes against the surface are rough, and those under 100 cm⁻¹ aren't listed.", "free_per_cm": [3151, 3149, 3149, 3031, 1561, 1561, 1326, 1325, 1325], "adsorbed_per_cm": [3150, 3130, 3123, 3011, 1557, 1556, 1334, 1325, 1309, 200, 147, 124, 104], "change_of_zero_point_energy_on_adsorption_eV": 0.04}, "structure": {"about": "In Å, from the slab's nearest atom, with z along the outward normal.", "cell_ang": [[12.048, 0.0, 0.0], [-0.184, 12.041, 0.0], [0.0, 0.0, 27.0]], "adsorbate": ["C -1.88 -1.41 -0.84", "H -1.26 -1.66 -1.70", "H -2.83 -1.94 -0.91", "H -2.08 -0.34 -0.83", "H -1.38 -1.72 0.09"], "nearest_atoms_of_the_slab": ["H 0.00 0.00 0.00", "O -4.64 -2.02 -2.88", "O -4.48 0.66 -1.87", "O 1.41 -2.48 -0.28", "O 0.79 -3.68 -2.36", "O 0.95 0.11 0.03", "O 1.64 -0.77 -2.41", "O -2.33 0.47 -3.88", "Si 1.85 -0.95 -0.79", "Si -5.22 -0.48 -2.79", "O 0.02 1.21 -3.03", "Si 1.11 -4.00 -0.80", "O -2.11 2.73 -2.54", "Si -1.38 1.77 -3.59", "O -0.17 -5.07 -0.56", "O -6.28 -1.40 0.32", "Si 1.31 0.35 -3.53", "O -3.95 2.91 -0.68", "Si -5.06 -3.33 -3.79", "Si -5.23 1.93 -1.13"]}}, "orbital_levels_from_the_vacuum_eV": {"about": "A thin slab's edges differ from a thick crystal's, and may be those of either face. An empty level within 1.2 eV of the vacuum is left out.", "r²SCAN+rVV10": {"clean_slab_over_the_whole_zone": {"highest_filled": -8.0, "lowest_empty": -2.19}, "free_adsorbate": {"highest_filled": -9.78}, "with_the_adsorbate_on_the_mesh": {"highest_filled": -7.96, "lowest_empty": -2.13, "shares_of_those_on_the_adsorbate": [0.0, 0.03]}}, "HSE06": {"clean_slab_over_the_whole_zone": {"highest_filled": -8.93, "lowest_empty": -2.01}, "free_adsorbate": {"highest_filled": -10.58}, "with_the_adsorbate_on_the_mesh": {"highest_filled": -8.88, "lowest_empty": -1.94, "shares_of_those_on_the_adsorbate": [0.0, 0.04]}}}, "runs_below": "They are those on the slab with its adsorbate, and any that ran out of memory. The references' had like inputs, and are left out with their warnings. The first steps were stopped after six on purpose, which the DFT code can call a failure.", "run_times": ["search for poses with the learned potential PET-MAD-S 1.6.0 and D3 (100 atoms): 1,312 s on 16 vCPUs (AMD EPYC).", "r²SCAN+rVV10 first steps from several poses in the DFT code, 3 runs (100 atoms): 204 to 262 s each on 8 vCPUs (AMD EPYC).", "r²SCAN+rVV10 relaxation, 3 runs (100 atoms): 41 to 126 s each on 8 vCPUs (AMD EPYC).", "r²SCAN+rVV10 forces at displaced structures, for vibrations, in the DFT code (100 atoms): 897 s on 8 vCPUs (AMD EPYC).", "r²SCAN+rVV10 single point, 2 runs (100 atoms): 103 to 121 s each on 8 vCPUs (AMD EPYC).", "rev-vdW-DF2 and RPBE single points (100 atoms): 34 s on 8 vCPUs (AMD EPYC).", "HSE06 single point (100 atoms): 17 s on one H200.", "ωB97M-V single point (100 atoms): 20 s on one H200."]}